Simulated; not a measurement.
{"formula": "Li2PtSi3", "space_group": "P6_3/mmc", "property": "optical response and colour of a metal", "method": {"name": "r²SCAN", "program": "dft", "known_error": "In our tests on 21 metals, its reflectance near 633 nm missed the measured one by 4 percentage points in the median, but by 19 to 28 in copper, TiN and AuAl₂, and in an earlier test by 38 in VN."}, "notes": ["The spectrum is that of independent particles, without local fields or spin–orbit coupling. The free electrons' damping isn't calculated, but taken as 0.1 eV. The transitions between bands are smeared by 0.1 eV, and their lifetimes, which would smooth peaks and dips, are left out.", "A reflectance is a flat surface's at normal incidence, and the colour is that of its mirror reflection in daylight. They and ε are means over polarisations. The film is free-standing and has that mean ε, and the sunlight is AM1.5G. The sphere is far smaller than the wavelength, and a value for a range is a mean over photon energy."], "caution": "Some of these results are doubtful; see the notes after them.", "values": {"unscreened_plasma_energy_of_free_electrons_eV": null, "polarisation_of_plasmon_and_onset": "none, as they are those of the mean ε", "lowest_plasmon_eV": null, "interband_onset_eV": null, "reflectance_percent": {"450 nm": 55, "550 nm": 54, "633 nm": 54, "650 nm": 55}, "permittivity_at_633_nm": {"ε1": 13, "ε2": 28}, "interband_ε2": {"0.5 eV": 8.4, "0.75 eV": 7.6, "1 eV": 7.7, "1.25 eV": 10, "1.5 eV": 28, "2 eV": 28, "3 eV": 21, "5 eV": 9.3}, "colour_CIELAB": {"L*": 79, "a*": 1, "b*": 0, "C*": 1}, "sunlight_absorbed_by_an_opaque_piece_percent": 47, "daylight_through_a_10_nm_film_percent": 16, "width_of_hyperbolic_range_eV": 0.0, "absorption_of_a_small_sphere_in_water_um2_per_um3": {"400 to 700 nm": 9.2, "700 to 1350 nm": 1.6}, "mean_interband_ε2_from_800_to_2500_nm": 11}, "structure": {"cell": {"a": 5.054, "c": 7.799}, "sites": [["Li", "4f", "1/3", "2/3", 0.0658], ["Pt", "2a", 0, 0, 0], ["Si", "6h", 0.8237, 0.6474, 0.25]], "relaxed_in": "r²SCAN", "starting_structure": "a calculated one from the Open Quantum Materials Database"}, "ground_state": {"method": "r²SCAN", "program": "dft", "energy_above_hull_meV_per_atom": 0, "magnetic_order": "none"}, "notes_on_the_results": {"notes": ["In this method it is a semimetal, whose few free carriers depend on how the Fermi level is smeared. Their plasma energy comes out about 1.1 eV (1.1 across c and 1.2 along c), which is too rough to count as a value, and the plasmon gets none either.", "Up to 8 eV, the mean ε₂ of the transitions between bands has a local peak of 38 at 1.7 eV. It is already over 1 at 0.3 eV, the lowest energy that is looked at, so no onset is given.", "At 633 nm, depending on the polarisation, it reflects 56% across c and 51% along c, a contrast of 5 points.", "The absorption of a small sphere of it in water has no strong, clear peak between 0.5 and 5 eV, but rises to 58 μm² per μm³ by 5 eV. The sphere's plasmon needs ε₁ near −3.5 and a small ε₂.", "From 4.29 eV to 4.63 eV, ε₁ is negative for one polarisation and positive for another, and that is the widest of several such stretches. But to count as hyperbolic it has to be larger in size than ε₂ in both, and no such range is 0.05 eV wide. Within that stretch it comes nearest at 4.44 eV, where ε is −5.8 + 10i across c and 1.0 + 12i along c."]}, "run_times": {"this_property": ["r²SCAN single point with independent-particle optics (12 atoms, 486 k-points, 101 bands, k·p interpolation between the k-points): 68 s on 4 vCPUs (Intel Xeon)."]}}